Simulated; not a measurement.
{"formula": "PdGeSeS2", "space_group": "C2/m", "property": "point defect", "of": {"defect": "Sb on Ge's site"}, "method": {"name": "DD-RSH-CAM supercell at one k-point, with the atoms held where r²SCAN+rVV10 left them after a search in PBEsol, and corrected for its size", "program": "VASP 6.6.1, with our DFT code for the band gap and the permittivities, and pydefect 0.10.1 for the correction", "known_error": "Seventeen donors' levels were 0.19 eV from measured ones on average, but the six deeper than 0.1 eV were 0.4 off and the worst 1.7."}, "notes": ["Charges from +1 to −1 were calculated, in a supercell of 50 atoms whose images lie 10.1 Å apart. There, at one mean-value k-point, away from Γ, VASP relaxed eleven defect structures with PBEsol, and then, with r²SCAN+rVV10, the best at each charge that the defect held. A relaxation stops, often at its first step in the second functional, once it is predicted to gain under 4 meV more in the first or 8 meV in the second, and that gain is counted. One that runs out of steps may have up to 50 meV left. The size correction (after Kumagai and Oba) uses a static permittivity of 6.4 to 11.7 by axis.", "VASP then ran DD-RSH-CAM on three of the defect's structures and on the perfect cell, with the atoms held. Those are the states that were stable in r²SCAN or might become so, and the hybrid hasn't tested any other charge. The valence-band top is the perfect cell's highest level, moved by r²SCAN's step from its k-point to the true top, and the gap of 2.5 eV is DD-RSH-CAM's by our DFT code. DD-RSH-CAM's share of exact exchange falls from 100% at short range to 13% at long range, which is the inverse of the crystal's electronic permittivity, and is half way between at 0.4 Å. Where a band edge is made of d levels whose shell isn't full, DD-RSH-CAM's gap can be far too wide: by 1 to 3 eV in the monoxides from MnO to NiO (Liu et al., 2020, J. Phys.: Condens. Matter 32, 015502). In our tests it is 0.7 eV too wide in TiO₂, whose shell is empty, and in LiCoO₂, whose cobalt has no moment, it is 6.5 eV where HSE06 gives 4.2.", "Only the nearest neighbours are listed, so longer bonds may be left out.", "The remaining notes are on the crystal's structure and ground state.", "The gap in r²SCAN+rVV10 is typically 20 to 30% too narrow, by our tests."], "structure": {"cell": {"a": 14.324, "b": 3.502, "c": 9.364, "beta": 107.33}, "sites": [["Pd", "4i", 0.1174, 0, 0.4823], ["Ge", "4i", 0.4152, 0, 0.1904], ["Se", "4i", 0.4118, 0, 0.7071], ["S", "4i", 0.1294, 0, 0.9646], ["S", "4i", 0.3251, 0, 0.3476]], "relaxed_in": "r²SCAN+rVV10", "starting_structure": "a calculated one from the Open Quantum Materials Database"}, "values": {"host_band_gap_eV": 2.48, "stable_charges": [1, 0, -1], "transition_levels": [{"charges": "+1/0", "above_valence_band_eV": 1.61, "below_conduction_band_eV": 0.87}, {"charges": "0/-1", "above_valence_band_eV": 1.97, "below_conduction_band_eV": 0.51}]}, "ground_state": {"method": "r²SCAN+rVV10", "program": "our DFT code", "energy_above_hull_meV_per_atom": 2, "magnetic_order": "none"}, "notes_on_the_results": {"notes": ["As the Fermi level rises through the gap, the defect's charge goes from +1 to 0, then −1. (+1/0) lies 1.61 eV above the valence-band top and 0.87 eV below the conduction-band bottom. (0/−1) lies 1.97 eV above the valence-band top and 0.51 eV below the conduction-band bottom.", "Counting from the valence-band top, the study from r²SCAN+rVV10's energies, in HSE06's gap of 2.0 eV, has (+1/0) at 1.13 eV; (0/−1) at 1.56 eV. That puts (+1/0) 0.91 eV and (0/−1) 0.48 eV below HSE06's conduction-band bottom.", "At a charge of +1, it has 3 S at 2.39 Å and 1 Se at 2.55 Å, where Ge had 3 S at 2.24 Å and 1 Se at 2.38 Å. At a charge of 0, with one unpaired electron and 62% of the atoms' spin on one Se and one S, it has 3 S at 2.46 to 2.51 Å and 1 Se at 2.74 Å, where Ge had 3 S at 2.24 Å and 1 Se at 2.38 Å. At a charge of −1, it has 3 S at 2.52 to 2.58 Å and 1 Se at 2.88 Å, where Ge had 3 S at 2.24 Å and 1 Se at 2.38 Å, and lies 0.3 Å off the site, and one Se atom has moved 0.7 Å away from the defect's site."]}, "run_times": {"this_property": ["Our DFT code, r²SCAN DFPT permittivity and Born charges with their ground state (10 atoms, 60 k-points, further k-points of its own for the field's response): 25 s on 16 vCPUs (AMD EPYC).", "Our DFT code, RPA@r²SCAN dielectric matrix at one q-point with its ground state (10 atoms, 3 k-points, 935 empty bands, 150 eV screening cutoff): 9 s on 16 vCPUs (AMD EPYC).", "Our DFT code, DD-RSH-CAM single point (10 atoms, 60 k-points): 55 s on 16 vCPUs (AMD EPYC).", "Our DFT code, DD-RSH-CAM's screened stand-in single point with band energies (10 atoms, 60 k-points, bands at 5 k-points): 2.1 min on 16 vCPUs (AMD EPYC).", "Our DFT code, r²SCAN single point, 2 runs (10 atoms): 11 s (60 k-points) and 23 s (225 k-points) on 4 vCPUs (AMD EPYC).", "Our DFT code, r²SCAN single point with band energies (10 atoms, 60 k-points, bands at 104 k-points): 9 s on 16 vCPUs (AMD EPYC).", "Our DFT code, r²SCAN single point with band energies, 2 runs (10 atoms, 60 k-points): 13 s (bands at 26 k-points) and 16 s (bands at 32 k-points) on 4 vCPUs (AMD EPYC).", "Our DFT code, HSE06 single point with band energies (10 atoms, 60 k-points, bands at 5 k-points): 2.2 min on 16 vCPUs (Intel Xeon).", "Our DFT code, r²SCAN single point with band energies (10 atoms, 96 k-points, bands at 4 k-points): 10 s on 4 vCPUs (Intel Xeon).", "Our DFT code, r²SCAN DFPT Γ-point phonons, permittivity and Born charges with their ground state (10 atoms, 60 k-points, further k-points of its own for the field's response): 56 s on 16 vCPUs (Intel Xeon).", "pydefect, finite-size charge corrections, 12 runs: 2 s each on 4 vCPUs, summing to 24 s.", "Its runs, timed or not, include those on the perfect crystal, and the semilocal search for the defect's structures."]}}